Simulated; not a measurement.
{"formula": "Ca2MnIr4Ga3", "space_group": "P-4m2", "property": "plasma frequency and Fermi velocity", "method": {"name": "r²SCAN", "program": "The DFT code and BoltzTraP2 26.3.1", "known_error": "In our tests on 28 metals, its plasma frequencies missed the measured ones by 13% in the median and were mostly too high, most of all in the magnets Fe and FeSn, at 1.7 and 2.6 times the measured."}, "notes": ["BoltzTraP2 interpolated the bands from 2584 irreducible k-points. The sums over the Fermi surface are at 300 K, without spin–orbit coupling. The plasma frequency is Drude's, unscreened. All electrons are taken to have one mean free path λ, which isn't calculated. Correlations that make electrons heavier are left out.", "These are the figures of the magnetic order that is given, and can change much with that order.", "The remaining notes are on the crystal's structure and ground state.", "r²SCAN can give a metal moments that are too large, or that the real one lacks, and can choose the wrong order."], "values": {"plasma_frequency_eV": 2.4, "rms_fermi_velocity_1e5_m_per_s": 3.55, "resistivity_times_mean_free_path_1e-16_ohm_m2": 34.0, "lowest_plasma_frequency_eV": 1.62, "highest_plasma_frequency_eV": 2.7, "resistivity_times_mean_free_path_along_best_axis_1e-16_ohm_m2": 27.4, "resistivity_times_mean_free_path_along_worst_axis_1e-16_ohm_m2": 65.3}, "structure": {"cell": {"a": 4.204, "c": 10.254}, "sites": [["Ca", "2g", 0, 0.5, 0.2591], ["Mn", "1a", 0, 0, 0], ["Ir", "1c", 0.5, 0.5, 0.5], ["Ir", "1d", 0, 0, 0.5], ["Ir", "2g", 0, 0.5, 0.8685], ["Ga", "1b", 0.5, 0.5, 0], ["Ga", "2g", 0, 0.5, 0.6283]], "relaxed_in": "r²SCAN", "starting_structure": "a calculated one from the Alexandria database"}, "ground_state": {"method": "r²SCAN", "program": "dft", "energy_above_hull_meV_per_atom": 27, "magnetic_order": "antiferromagnetic"}, "notes_on_the_results": {"notes": ["The plasma frequency is 2.70 eV in the ab plane and 1.62 along c, with a root mean square of 2.40. On their own k-mesh, these sums have 0.32 states per eV and atom at the Fermi level.", "The resistivity times λ is 27.4 × 10⁻¹⁶ Ω m² in the ab plane and 65.3 along c, with a harmonic mean of 34.0."]}, "run_times": {"this_property": ["r²SCAN single point with band energies, 19 runs (20 atoms, 294 k-points, spin-polarised): from 84 s (bands at 72 k-points) to 6.9 min (bands at 369 k-points) on 16 vCPUs, summing to 84 min.", "BoltzTraP2, band interpolation and Boltzmann transport, 6 runs (20 atoms): from 3 s (16 bands, 30 irreducible k-points) to 57 s (18 bands, 2,584 irreducible k-points) on 4 vCPUs (AMD EPYC), summing to 82 s.", "Together these used 22 vCPU-hours."]}}